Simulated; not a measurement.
{"formula": "Sr2CaAg2Al7", "space_group": "R-3m", "property": "surface energy and work function", "of": {"face": "(1 0 -1 1)", "terminations": ["Ca, with Al at 0.36 Å beneath it as cut", "Al, with Sr at 0.33 Å beneath it as cut"]}, "method": {"name": "r²SCAN on a slab", "program": "dft", "known_error": "In our r²SCAN tests, work functions were 0.2 eV too low on average and up to 0.7 (37 faces of 16 crystals), and five elements' mean surface energies within 21% of measurement; compounds' are untested."}, "notes": ["The surface stress is rough: in our test on one face of a metal, it went from 0.8 to 1.9 N/m with the mesh and the thickness.", "The slab's two sides differ, so its energy and stress are their means, and any pair of numbers is in the order of the terminations.", "The slab is bare and stoichiometric. A learned potential (PET-OMat) chose its cut and starting positions, from which r²SCAN relaxed it, with its middle held. A reconstruction may have been missed, and no other thickness was tried."], "values": {"mean_surface_energy_J_per_m2": 0.86, "work_function_eV": [2.62, 2.93], "mean_tensile_surface_stress_averaged_over_directions_N_per_m": 0.9, "outer_atoms_move_out_from_slab_middle_A": [{"Ca": -0.37}, {"Al": -0.37}]}, "structure": {"cell": {"a": 5.71, "c": 27.244}, "sites": [["Sr", "6c", 0, 0, 0.1432], ["Ca", "3a", 0, 0, 0], ["Ag", "6c", 0, 0, 0.3356], ["Al", "3b", 0, 0, 0.5], ["Al", "18h", 0.1644, 0.8356, 0.2539]], "relaxed_in": "r²SCAN", "starting_structure": "a calculated one from the Open Quantum Materials Database", "slab": {"atoms": 36, "thickness_A": 14.6, "surface_cell": {"a": 5.71, "b": 9.66, "gamma": 107.2}}}, "ground_state": {"method": "r²SCAN", "program": "dft", "energy_above_hull_meV_per_atom": 38, "magnetic_order": "none"}, "notes_on_the_results": {"notes": ["The cut breaks 15.2 Sr–Al (3.34 to 3.43 Å), 11.4 Ca–Al (3.58 Å), 7.6 Al–Al (2.82 Å), 5.7 Ca–Ag (3.30 Å), 3.8 Ag–Al (2.75 Å), 3.8 Sr–Sr (3.54 Å), 1.9 Ag–Ag (3.30 Å) and 1.9 Sr–Ca (3.90 Å) bonds per nm², for the two new faces together.", "Another cut of this face gives 0.84 J/m²."]}, "run_times": {"this_property": ["The learned potential PET-OMat, first guess at the structure, which DFT may not use (12 atoms): 11 s on 4 vCPUs (AMD EPYC).", "The learned potential PET-OMat, screening and relaxations of candidate slabs, 3 runs (at most 112 atoms): from 49 s (1 face) to 2.6 min (12 faces) on 16 vCPUs, summing to 5.0 min.", "r²SCAN relaxation in a fixed cell, 5 runs (cell with vacuum): from 32 s (24 atoms, 49 k-points, 4 steps) to 2.4 min (72 atoms, 16 k-points, 5 steps) on 16 vCPUs (Intel Xeon), summing to 7.5 min.", "r²SCAN single point, 10 runs: from 18 s (12 atoms, 840 k-points) to 3.3 min (72 atoms, 30 k-points, cell with vacuum) on 16 vCPUs, summing to 14 min.", "Together these used 7.1 vCPU-hours.", "These runs were for 5 cuts of its faces together."]}}